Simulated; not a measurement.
{"formula": "Cs2Zn3SiAs4", "space_group": "C222", "property": "band gap", "method": {"name": "HSE06, without phonons or spin–orbit coupling, but for the values that name the coupling", "program": "dft", "known_error": "In our tests on 27 semiconductors to which it gave under 1 eV, HSE06 missed the measured gap by 0.2 eV on average."}, "notes": ["In our tests on 16 gaps under 4 eV, HSE06 with the coupling was 0.2 eV narrower than measured on average, and it can be 1 eV narrower in an ionic crystal."], "structure": {"cell": {"a": 5.771, "b": 15.145, "c": 5.755}, "sites": [["Cs", "4k", 0.25, 0.25, 0.2392], ["Zn", "2a", 0, 0, 0], ["Zn", "2b", 0, 0.5, 0], ["Zn", "2c", 0.5, 0, 0.5], ["Si", "2d", 0, 0, 0.5], ["As", "8l", 0.2347, 0.0977, 0.7337]], "relaxed_in": "r²SCAN+rVV10", "starting_structure": "a calculated one, made by putting other elements into a structure from the Materials Project or the Crystallography Open Database and relaxing it with the learned potential PET-OMat"}, "values": {"band_gap_eV": 0.79, "gap_type": "direct", "valence_top_at": "Γ", "conduction_bottom_at": "Γ", "least_direct_gap_eV": 0.79, "band_gap_with_spin_orbit_eV": 0.71}, "ground_state": {"method": "r²SCAN+rVV10", "program": "dft", "energy_above_hull_meV_per_atom": 0, "band_gap_eV": 0.39, "magnetic_order": "none"}, "notes_on_the_results": {"notes": ["The gap with spin–orbit coupling is HSE06's, less the 0.08 eV that the coupling takes from the gap in r²SCAN on this structure."]}, "run_times": {"this_property": ["HSE06 single point with band energies (10 atoms, 75 k-points, bands at 3 k-points): 28 s on 16 vCPUs (Intel Xeon).", "r²SCAN single point, 2 runs (10 atoms): 7 s (36 k-points) and 28 s (160 k-points) on 4 vCPUs.", "r²SCAN single point with band energies (10 atoms, 120 k-points, bands at 104 k-points): 11 s on 16 vCPUs (AMD EPYC).", "r²SCAN single point with band energies (10 atoms, 120 k-points, bands at 4 k-points): 10 s on 4 vCPUs (AMD EPYC).", "r²SCAN+SOC single point with band energies (10 atoms, 75 k-points, with a search for the band edges over many further k-points): 25 s on 16 vCPUs (AMD EPYC).", "Together these used 20 vCPU-minutes.", "Of these, the runs added for a study of the band edges with spin–orbit coupling (methods run: r²SCAN, r²SCAN+SOC) used 13 vCPU-minutes.", "A calculation may also rest on runs that weren't added for it."]}}